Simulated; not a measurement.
{"formula": "TiFeIr6", "space_group": "P4/mmm", "property": "band gap", "method": {"name": "HSE06, without phonons or spin–orbit coupling", "program": "dft", "known_error": "In our tests HSE06 closed several narrow gaps, of up to 0.3 eV, and an optical one of 0.75 eV. A zero can also be false where the real crystal has a lower symmetry."}, "notes": ["The remaining notes are on the crystal's structure and ground state.", "r²SCAN puts the magnetic metals Cr, Fe and Co too low in energy beside many of their compounds, so one that has been made can seem unstable, most of all where that element is among its competing phases.", "r²SCAN can give a metal moments that are too large, or that the real one lacks, and can choose the wrong order."], "values": {"band_gap_eV": 0.0}, "structure": {"cell": {"a": 5.422, "c": 3.825}, "sites": [["Ti", "1a", 0, 0, 0], ["Fe", "1c", 0.5, 0.5, 0], ["Ir", "2f", 0, 0.5, 0], ["Ir", "4k", 0.254, 0.254, 0.5]], "relaxed_in": "r²SCAN", "starting_structure": "a calculated one from the Alexandria database"}, "ground_state": {"method": "r²SCAN", "program": "dft", "energy_above_hull_meV_per_atom": 19, "band_gap_eV": 0.0, "band_gap_with_spin_orbit_eV": 0.0, "magnetic_order": "antiferromagnetic"}, "run_times": {"this_property": ["HSE06 single point with band energies (16 atoms, 64 k-points, bands at 6 k-points, spin-polarised): 1.8 min on 16 vCPUs (AMD EPYC).", "HSE06 single point (16 atoms, 64 k-points, spin-polarised): 75 s on 16 vCPUs (AMD EPYC).", "Together these used 49 vCPU-minutes."]}}